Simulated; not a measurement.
{"formula": "Ta4AlC3", "space_group": "P6_3/mmc", "property": "the elastic constants, and the bulk, shear and Young's moduli", "method": {"name": "small strains, starting from the crystal as relaxed in PBE+D3", "program": "our DFT code", "run_in": "PBE+D3", "as_run": ["Our DFT code strained the relaxed crystal, in PBE+D3."], "in_general": "The cell is strained slightly along each independent direction, its atoms are relaxed, and the elastic constants are read from the stresses, in the ground state's own method and magnetic order. The moduli are Hill's means for a dense polycrystal at 0 K. They say how a perfect crystal gives at first, and nothing of when it yields or breaks. Our DFT code, VASP or ABINIT gives the forces and stresses, and our own scripts fit the constants to them. Outside our DFT code they also relax the atoms, and they correct VASP's stress for its cutoff.", "caveats": ["Two forms have this group. This is α, of the Ti₄AlN₃ type, and β is calculated apart."]}, "notes": ["Our DFT code strained the relaxed crystal, in PBE+D3."], "caution": "Some of these results are doubtful; see the notes after them.", "structure": {"cell": {"a": 3.114, "c": 24.02}, "sites": [["Ta", "4e", 0, 0, 0.158], ["Ta", "4f", "1/3", "2/3", 0.0553], ["Al", "2c", "1/3", "2/3", 0.25], ["C", "2a", 0, 0, 0], ["C", "4f", "1/3", "2/3", 0.6083]], "relaxed_in": "PBE+D3", "starting_structure": "a measured one from the Crystallography Open Database"}, "values": {"bulk_modulus_in_GPa": 250, "shear_modulus_in_GPa": 161, "Young's_modulus_in_GPa": 397}, "notes_on_the_results": {"notes": ["Elastic constants in GPa (atoms relaxed under strains of about 2%, x along a and y in the plane of a and b): C₁₁ = 461, C₁₂ = 159, C₁₃ = 155, C₃₃ = 394, C₄₄ = 190.", "A polycrystal, by Hill's mean: bulk modulus 250 GPa, shear modulus 161 GPa, Young's modulus 397 GPa, Poisson's ratio 0.23.", "A strain moves atoms by up to 0.06 Å, so a constant may depend on the strain's size."]}, "run_times": {"this_calculation": ["Our DFT code, PBE+D3 relaxation in a fixed cell for the elastic constants, 5 runs (16 atoms, 1,452 k-points): from 11 s (3 steps) to 2.0 min (6 steps) on 16 vCPUs, summing to 3.8 min.", "Our DFT code, PBE+D3 single point for the elastic constants (16 atoms, 1,452 k-points): 7 s on 16 vCPUs (Intel Xeon).", "Together these used 62 vCPU-minutes."]}}